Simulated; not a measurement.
{"material": "In(101) on IrSi(010) (MnP structure)", "family": "metal films on silicides and a germanide", "design": {"metal": "In(101)", "substrate": "IrSi(010)"}, "interface": "In(101) on IrSi(010) (MnP structure)", "metal_structure": "body-centred tetragonal", "model": "A clean film on a clean face, at 0 K. It is strained to a common cell with at least six of its atoms to a layer, and never to a smaller one or a multiple of that, even where the two lattices match, so it usually meets the face at many different sites. The work of adhesion is the work to part them, or twice the metal's surface energy if that is less. The contact angle follows from it by the Young–Dupré equation.", "method": "r²SCAN+rVV10 with PAW at 450 eV, in the DFT code. The learned potential PET-MAD searched for the face's reconstruction and the film's placing, and DFT relaxed the lowest that it found, with the ceramic's lower half held and the film's outer layers rigid. There is no dipole correction. Each material's crystal and surface energy, and an insulator's band edges, were calculated once beforehand, and aren't among this design's timed runs.", "check_against_measurements": {"summary": "No measurement of wetting was found for these crystals, so the values are unchecked. On insulating oxides and halides, the same method's changes were 0.73 J/m² off, against 0.84 for predicting none.", "properties": {}}, "caution": "Some of these results are doubtful; see the notes after them.", "work_of_adhesion_J_per_m2": 1.03, "work_to_part_J_per_m2": 2.29, "work_to_part_before_sides_relax_J_per_m2": 2.6, "work_to_part_by_PET_MAD_J_per_m2": 1.78, "given_back_as_sides_relax_J_per_m2": {"film": 0.19, "ceramic": 0.11}, "contact_angle_degrees": 0, "metal_surface_energy_J_per_m2": 0.52, "ceramic_surface_energy_mean_of_both_faces_J_per_m2": 2.35, "first_layer_above_highest_ceramic_atom_angstrom": 2.09, "first_layer_to_nearest_ceramic_atom": {"In–Ir": {"least_angstrom": 2.67, "mean_angstrom": 2.85, "film_atoms": 11, "film_atoms_near_the_least": 10, "near_means_within_angstrom": 0.35}, "In–Si": {"least_angstrom": 2.7, "mean_angstrom": 2.92, "film_atoms": 11, "film_atoms_near_the_least": 7, "near_means_within_angstrom": 0.35}}, "in_the_top_angstrom_of_a_cell_of_the_bare_face": "2 Si and 2 Ir", "area_angstrom2": 104.1, "film_principal_strains": [0.0573, -0.0578], "angle_as_laid_between_film_shortest_in_plane_bond_and_face_shortest_repeat_degrees": 34.2, "k_mesh": [5, 2, 1], "crystals": ["IrSi is indexed in Pnma, with a = 5.536 Å, b = 3.232 Å, c = 6.268 Å, as DFT relaxed it. It started from the Crystallography Open Database's entry 1527672, which PET-MAD relaxed first."], "structure_relaxed_by_PET_MAD": {"cell_angstrom": [[0.0, 5.536, 0.0], [-18.802, 0.0, 0.0], [0.0, 0.0, 29.412]], "elements": ["Ir", "Ir", "Ir", "Ir", "Ir", "Ir", "Si", "Si", "Si", "Si", "Si", "Si", "Ir", "Ir", "Ir", "Ir", "Ir", "Ir", "Si", "Si", "Si", "Si", "Si", "Si", "Ir", "Ir", "Ir", "Ir", "Ir", "Ir", "Si", "Si", "Si", "Si", "Si", "Si", "Ir", "Ir", "Ir", "Ir", "Ir", "Ir", "Si", "Si", "Si", "Si", "Si", "Si", "Ir", "Ir", "Ir", "Ir", "Ir", "Ir", "Si", "Si", "Si", "Si", "Si", "Si", "Ir", "Ir", "Ir", "Ir", "Ir", "Ir", "Si", "Si", "Si", "Si", "Si", "Si", "In", "In", "In", "In", "In", "In", "In", "In", "In", "In", "In", "In", "In", "In", "In", "In", "In", "In", "In", "In", "In", "In", "In", "In", "In", "In", "In", "In", "In", "In", "In", "In", "In", "In", "In", "In", "In", "In", "In", "In", "In", "In", "In", "In"], "positions_angstrom": [[-4.977, 0.095, 5.599], [-11.245, 0.095, 5.599], [-17.512, 0.095, 5.599], [-4.422, 2.863, 5.599], [-10.689, 2.863, 5.599], [-16.957, 2.863, 5.599], [-2.867, 1.04, 5.5], [-9.134, 1.04, 5.5], [-15.402, 1.04, 5.5], [-0.264, 3.808, 5.5], [-6.532, 3.808, 5.5], [-12.8, 3.808, 5.5], [-1.307, 0.009, 6.941], [-7.574, 0.009, 6.941], [-13.842, 0.009, 6.941], [-1.824, 2.778, 6.94], [-8.092, 2.778, 6.94], [-14.359, 2.778, 6.94], [-3.515, 4.532, 7.017], [-9.782, 4.532, 7.017], [-16.05, 4.532, 7.017], [-5.884, 1.764, 7.016], [-12.152, 1.764, 7.016], [-18.419, 1.764, 7.016], [-4.983, 0.01, 8.648], [-11.251, 0.01, 8.648], [-17.518, 0.01, 8.648], [-4.418, 2.778, 8.648], [-10.685, 2.778, 8.648], [-16.953, 2.778, 8.648], [-2.742, 1.004, 8.648], [-9.01, 1.004, 8.648], [-15.277, 1.004, 8.648], [-0.392, 3.772, 8.648], [-6.659, 3.772, 8.648], [-12.927, 3.772, 8.648], [-1.318, 5.541, 10.278], [-7.564, 5.555, 10.293], [-13.803, 5.56, 10.264], [-1.857, 2.777, 10.266], [-8.101, 2.789, 10.289], [-14.35, 2.782, 10.299], [-3.578, 4.538, 10.293], [-9.831, 4.531, 10.295], [-16.032, 4.517, 10.229], [-5.84, 1.749, 10.29], [-12.089, 1.776, 10.296], [-18.429, 1.753, 10.239], [-4.942, 5.483, 12.047], [-11.215, 5.531, 12.007], [-17.508, 5.494, 11.825], [-4.442, 2.717, 11.993], [-10.706, 2.754, 12.009], [-16.98, 2.728, 11.874], [-2.694, 1.028, 11.972], [-8.966, 1.036, 11.968], [-15.262, 0.997, 11.904], [-0.421, 3.757, 11.916], [-6.701, 3.776, 11.962], [-12.944, 3.848, 11.958], [-1.192, 5.419, 13.457], [-7.511, 5.437, 13.522], [-13.847, 5.482, 13.539], [-1.807, 2.642, 13.533], [-8.147, 2.672, 13.569], [-14.455, 2.711, 13.412], [-3.359, 4.461, 13.438], [-9.706, 4.524, 13.493], [-16.056, 4.488, 13.403], [-5.956, 1.767, 13.5], [-12.278, 1.797, 13.486], [-18.41, 1.699, 13.392], [-0.448, 2.512, 15.958], [-3.886, 2.514, 15.493], [-7.114, 3.35, 15.941], [-10.616, 2.803, 15.5], [-14.134, 3.922, 15.856], [-17.84, 5.028, 15.379], [-2.162, 5.4, 16.0], [-5.196, 5.39, 15.322], [-8.676, 0.63, 15.817], [-11.692, -0.009, 15.473], [-15.573, 1.288, 15.455], [-3.112, 1.99, 18.451], [-6.451, 2.366, 18.61], [-9.936, 2.882, 18.506], [-13.272, 3.254, 18.597], [-16.694, 3.805, 18.247], [-1.314, 4.384, 18.657], [-4.828, 5.003, 18.47], [-8.209, 5.37, 18.595], [-11.66, 5.882, 18.525], [-15.012, 0.76, 18.418], [-18.31, 1.264, 18.518], [-1.457, 0.877, 21.212], [-4.876, 1.38, 21.212], [-8.294, 1.883, 21.212], [-11.713, 2.387, 21.212], [-15.131, 2.89, 21.212], [-18.55, 3.393, 21.212], [-3.166, 3.896, 21.212], [-6.585, 4.4, 21.212], [-10.003, 4.903, 21.212], [-13.422, 5.406, 21.212], [-16.841, 5.91, 21.212], [-1.623, 2.836, 23.912], [-5.042, 3.34, 23.912], [-8.46, 3.843, 23.912], [-11.879, 4.346, 23.912], [-15.297, 4.849, 23.912], [-18.716, 5.353, 23.912], [-3.332, 5.856, 23.912], [-6.751, 0.823, 23.912], [-10.17, 1.326, 23.912], [-13.588, 1.83, 23.912], [-17.007, 2.333, 23.912]]}, "structure_relaxed_by_DFT": {"cell_angstrom": [[0.0, 5.536, 0.0], [-18.802, 0.0, 0.0], [0.0, 0.0, 29.412]], "elements": ["Ir", "Ir", "Ir", "Ir", "Ir", "Ir", "Si", "Si", "Si", "Si", "Si", "Si", "Ir", "Ir", "Ir", "Ir", "Ir", "Ir", "Si", "Si", "Si", "Si", "Si", "Si", "Ir", "Ir", "Ir", "Ir", "Ir", "Ir", "Si", "Si", "Si", "Si", "Si", "Si", "Ir", "Ir", "Ir", "Ir", "Ir", "Ir", "Si", "Si", "Si", "Si", "Si", "Si", "Ir", "Ir", "Ir", "Ir", "Ir", "Ir", "Si", "Si", "Si", "Si", "Si", "Si", "Ir", "Ir", "Ir", "Ir", "Ir", "Ir", "Si", "Si", "Si", "Si", "Si", "Si", "In", "In", "In", "In", "In", "In", "In", "In", "In", "In", "In", "In", "In", "In", "In", "In", "In", "In", "In", "In", "In", "In", "In", "In", "In", "In", "In", "In", "In", "In", "In", "In", "In", "In", "In", "In", "In", "In", "In", "In", "In", "In", "In", "In"], "positions_angstrom": [[-4.977, 0.095, 5.599], [-11.245, 0.095, 5.599], [-17.512, 0.095, 5.599], [-4.422, 2.863, 5.599], [-10.689, 2.863, 5.599], [-16.957, 2.863, 5.599], [-2.867, 1.04, 5.5], [-9.134, 1.04, 5.5], [-15.402, 1.04, 5.5], [-0.264, 3.808, 5.5], [-6.532, 3.808, 5.5], [-12.8, 3.808, 5.5], [-1.307, 0.009, 6.941], [-7.574, 0.009, 6.941], [-13.842, 0.009, 6.941], [-1.824, 2.778, 6.94], [-8.092, 2.778, 6.94], [-14.359, 2.778, 6.94], [-3.515, 4.532, 7.017], [-9.782, 4.532, 7.017], [-16.05, 4.532, 7.017], [-5.884, 1.764, 7.016], [-12.152, 1.764, 7.016], [-18.419, 1.764, 7.016], [-4.983, 0.01, 8.648], [-11.251, 0.01, 8.648], [-17.518, 0.01, 8.648], [-4.418, 2.778, 8.648], [-10.685, 2.778, 8.648], [-16.953, 2.778, 8.648], [-2.742, 1.004, 8.648], [-9.01, 1.004, 8.648], [-15.277, 1.004, 8.648], [-0.392, 3.772, 8.648], [-6.659, 3.772, 8.648], [-12.927, 3.772, 8.648], [-1.292, 5.504, 10.248], [-7.531, 5.522, 10.288], [-13.777, 5.521, 10.264], [-1.885, 2.74, 10.254], [-8.123, 2.756, 10.287], [-14.376, 2.746, 10.275], [-3.553, 4.532, 10.257], [-9.8, 4.534, 10.26], [-16.021, 4.512, 10.206], [-5.856, 1.754, 10.261], [-12.11, 1.77, 10.26], [-18.447, 1.743, 10.211], [-4.945, 5.514, 11.973], [-11.212, 5.561, 11.946], [-17.506, 5.513, 11.783], [-4.428, 2.748, 11.943], [-10.69, 2.786, 11.942], [-16.972, 2.747, 11.814], [-2.732, 1.009, 11.898], [-8.995, 1.006, 11.914], [-15.313, 0.966, 11.848], [-0.376, 3.735, 11.852], [-6.651, 3.757, 11.906], [-12.889, 3.816, 11.874], [-1.188, 5.442, 13.315], [-7.486, 5.437, 13.434], [-13.803, 5.489, 13.394], [-1.821, 2.668, 13.419], [-8.152, 2.674, 13.455], [-14.466, 2.712, 13.269], [-3.366, 4.499, 13.408], [-9.698, 4.527, 13.446], [-16.057, 4.473, 13.395], [-5.944, 1.758, 13.454], [-12.262, 1.815, 13.431], [-18.408, 1.718, 13.376], [-0.42, 2.882, 15.818], [-3.939, 2.663, 15.393], [-7.158, 3.528, 15.79], [-10.63, 2.857, 15.454], [-13.862, 3.833, 15.661], [-17.793, 5.335, 15.294], [-2.103, 5.797, 15.827], [-5.146, 5.484, 15.336], [-8.614, 0.796, 15.688], [-11.602, 0.056, 15.375], [-15.298, 1.224, 15.403], [-3.221, 2.048, 18.329], [-6.535, 2.362, 18.416], [-10.017, 2.93, 18.396], [-13.379, 3.319, 18.465], [-16.804, 3.858, 18.261], [-1.443, 4.455, 18.443], [-4.93, 5.017, 18.379], [-8.29, 5.39, 18.431], [-11.752, 5.939, 18.386], [-15.065, 0.79, 18.339], [-18.381, 1.281, 18.29], [-1.519, 0.886, 21.027], [-4.938, 1.39, 21.027], [-8.356, 1.893, 21.027], [-11.775, 2.396, 21.027], [-15.194, 2.899, 21.027], [-18.612, 3.403, 21.027], [-3.228, 3.906, 21.027], [-6.647, 4.409, 21.027], [-10.066, 4.912, 21.027], [-13.484, 5.416, 21.027], [-16.903, 5.919, 21.027], [-1.685, 2.846, 23.726], [-5.104, 3.349, 23.726], [-8.522, 3.852, 23.726], [-11.941, 4.356, 23.726], [-15.36, 4.859, 23.726], [-18.778, 5.362, 23.726], [-3.394, 5.865, 23.726], [-6.813, 0.833, 23.726], [-10.232, 1.336, 23.726], [-13.65, 1.839, 23.726], [-17.069, 2.342, 23.726]]}, "work_of_adhesion_is_capped": "The calculated work to part is larger than the metal's own work of cohesion, so the work of adhesion is the latter. The work to part is the interface's, and a margin of under about 0.1 J/m² doesn't settle which would break first.", "notes_on_the_results": {"warnings": ["The first layer's atoms have moved sideways against one another by 0.6 Å in rms, so that layer has turned or rearranged under the rest of the film, and the results are for that structure. In PET-MAD this placing takes 1.78 J/m² to part, against a median of 1.78 for all 16."]}, "run_times": ["search of a film's placings with PET-MAD (116 atoms): 116 s on 16 vCPUs (AMD EPYC).", "r²SCAN+rVV10 relaxation of a slab, 5 runs (44 to 116 atoms): 81 to 460 s each on 16 vCPUs (AMD EPYC, Intel Xeon)."]}